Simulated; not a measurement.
{"material": "amorphous Ta₇₆La₁₆Ti₈ oxide", "family": "optical oxide films and glasses", "design": {"base": "Ta", "second": "La", "second_percent": 16, "third": "Ti", "third_percent": 8, "fourth": null, "fourth_percent": 0}, "nominal_atomic_percent": {"La": 4.85, "O": 69.7, "Ta": 23.03, "Ti": 2.42}, "method": "One cell of this glass, which learned potentials quenched from the melt and DFT then relaxed. One cell's values scatter about the glass's. Springs kept the hot anions from pairing. So fast a quench leaves more disorder than a real glass has, and the composition may really crystallise or unmix. VASP then calculated the cells in r²SCAN+rVV10 at one k-point, without spin. A cell counts as relaxed if no force is over 0.15 eV/Å. A learned potential proposes how the ions follow a strain or a field, and directions in which it slides are pinned. That can leave one cell's modulus a fifth too high. The moduli are Voigt's averages, an upper bound. Neighbours are counted within 1.32 times the cation's usual distance to its three nearest anions, and their means are over the cations. The mean bond length averages each kind of bond's median. The formation energy is from the elements' crystals and molecules, whose runs had their own cutoff and k-meshes, with no correction. The electrons' responses are plain r²SCAN's. The spectrum is of independent electrons on a finer mesh, with the empty bands raised by HSE06's shift. Tauc's line is fitted where α is 30,000 to 200,000 per cm, and no gap is given where it ends well below the cells' lowest transitions. The index is at 633 nm, from ε∞ in a finite field, with that spectrum's dispersion.", "check_against_measurements": {"summary": "Against measurements on dense films and bulk glasses of oxides and oxynitrides, this method's mean error, and its root-mean-square error in a change, were: density 1% low and 5% (45 cases); Young's modulus 18% low and 21% (29 cases); index 1% high and 3% (34 cases); dielectric constant κ 3% low and 37% (76 cases); Tauc gap 13% low and 23% (31 cases, and 1 with no value). Over amorphous materials of all sorts, they were 1% high and 2% for 50 bond lengths, and 1% high and 13% for 53 coordination numbers. No formation energy or thermal conductivity was compared.", "properties": {"density": {"bar": "met", "least_change_taken_as_resolved": "12%"}, "Young's modulus": {"bar": "missed, with an error in a change of 21% (23% among films), against a bar of 11% and 64% for predicting no change", "least_change_taken_as_resolved": "26%"}, "refractive index": {"bar": "missed, with an error in a change of 4.1% among films, against a bar of 3.5% and 19% for predicting no change", "least_change_taken_as_resolved": "7%"}, "dielectric constant κ": {"bar": "missed, with an error in a change of 37% (45% among films), against a bar of 15% and 90% for predicting no change", "least_change_taken_as_resolved": "57%"}, "Tauc gap": {"bar": "missed, with an error in a change of 23%, against a bar of 9% and 39% for predicting no change", "least_change_taken_as_resolved": "26%"}, "mean bond length": {"bar": "missed, with an error in a change of 2.7% among films, against a bar of 2% and 22% for predicting no change", "least_change_taken_as_resolved": "4%"}, "mean coordination number": {"bar": "missed, with an error in a change of 13% (15% among films), against a bar of 10% and 69% for predicting no change", "least_change_taken_as_resolved": "17%"}}}, "atoms_in_the_cell": {"La": 5, "O": 69, "Ta": 23, "Ti": 2}, "density_g_per_cm3": 7.321, "youngs_modulus_gpa": 103.733, "mean_coordination": 6.0, "mean_bond_length_angstrom": 2.082, "formation_energy_ev_per_atom": -3.193, "static_dielectric_constant": 18.501, "refractive_index": 2.1, "tauc_gap_ev": 4.445, "bulk_modulus_gpa": 80.138, "shear_modulus_gpa": 40.386, "electronic_dielectric_constant": 4.239, "hse06_gap_between_levels_at_gamma_ev": 4.535, "failures": [], "structure_from_the_learned_potential": {"cubic_cell_side_angstrom": 11.192, "positions_angstrom": {"La": [[7.369, 7.9, 2.49], [8.496, 5.69, 8.908], [3.223, 9.82, 5.078], [1.934, 6.518, 10.709], [1.689, 4.303, 6.427]], "O": [[3.344, 5.039, 1.441], [0.956, 8.872, 4.375], [8.955, 2.286, 10.248], [9.109, 1.967, 4.506], [6.029, 6.774, 4.63], [0.222, 0.295, 8.555], [3.054, 0.374, 8.932], [7.589, 0.716, 6.07], [8.6, 10.244, 3.663], [5.846, 9.641, 8.791], [9.966, 2.676, 1.75], [1.412, 2.737, 2.638], [4.256, 3.476, 10.735], [6.174, 6.134, 1.591], [10.848, 10.964, 5.687], [5.316, 7.004, 7.975], [7.224, 7.383, 9.87], [6.835, 9.311, 6.247], [3.152, 7.494, 3.661], [0.238, 1.929, 10.473], [1.109, 6.54, 2.146], [4.471, 6.436, 10.538], [4.125, 3.161, 8.157], [10.997, 4.511, 3.386], [5.492, 8.723, 0.4], [1.094, 10.31, 11.039], [11.132, 9.184, 2.152], [3.67, 5.591, 6.292], [0.419, 2.466, 5.291], [3.729, 2.398, 5.589], [10.282, 7.302, 8.008], [8.821, 4.5, 0.381], [5.913, 1.667, 10.51], [2.756, 10.051, 2.772], [8.229, 4.377, 3.285], [4.261, 7.944, 5.973], [2.42, 5.003, 4.125], [2.17, 0.293, 6.344], [4.651, 10.984, 6.564], [5.627, 1.339, 7.995], [9.099, 4.289, 5.967], [11.054, 0.411, 3.27], [3.413, 8.246, 9.185], [5.366, 9.192, 3.106], [6.364, 4.654, 10.033], [1.762, 2.348, 7.619], [8.794, 8.575, 0.868], [1.764, 8.247, 6.837], [7.334, 3.33, 7.975], [4.916, 0.07, 1.151], [0.763, 4.49, 0.583], [2.138, 5.926, 8.332], [9.73, 10.67, 10.517], [9.845, 8.73, 5.533], [6.664, 3.014, 5.26], [8.014, 0.095, 8.534], [9.111, 6.89, 3.715], [9.784, 1.875, 7.418], [10.538, 4.53, 9.413], [11.113, 6.045, 5.614], [4.212, 2.333, 2.569], [4.941, 4.522, 3.915], [2.838, 8.307, 1.027], [11.177, 7.746, 10.717], [5.82, 0.841, 4.085], [6.186, 3.443, 1.288], [7.679, 1.541, 2.318], [2.819, 1.39, 0.219], [7.776, 6.564, 6.857]], "Ta": [[9.556, 0.856, 9.256], [4.57, 1.917, 0.748], [5.541, 8.029, 9.824], [5.155, 5.091, 0.49], [10.426, 9.191, 0.338], [9.647, 5.297, 4.365], [3.247, 7.263, 7.634], [6.321, 7.523, 6.366], [4.316, 9.594, 1.686], [1.592, 0.609, 10.173], [5.018, 2.624, 4.295], [1.646, 8.279, 2.589], [7.75, 0.686, 4.013], [1.699, 4.58, 2.395], [8.187, 2.691, 6.391], [6.461, 10.839, 7.446], [10.47, 3.572, 10.962], [11.075, 7.736, 6.472], [4.124, 6.11, 4.551], [5.692, 3.03, 9.222], [0.442, 1.136, 6.696], [8.081, 3.367, 1.767], [3.628, 1.34, 7.402]], "Ti": [[10.546, 9.961, 4.179], [10.978, 2.155, 3.373]]}}, "structure_relaxed_by_dft": {"cubic_cell_side_angstrom": 11.116, "positions_angstrom": {"La": [[7.289, 7.908, 2.521], [8.493, 5.663, 8.885], [3.236, 9.777, 5.0], [1.929, 6.42, 10.625], [1.726, 4.244, 6.442]], "O": [[3.355, 5.005, 1.465], [0.905, 8.775, 4.368], [8.839, 2.301, 10.251], [9.045, 1.976, 4.478], [6.028, 6.743, 4.578], [0.205, 0.2, 8.499], [3.076, 0.329, 8.89], [7.55, 0.717, 6.022], [8.477, 10.133, 3.597], [5.772, 9.63, 8.769], [9.922, 2.666, 1.719], [1.43, 2.676, 2.661], [4.205, 3.491, 10.63], [6.183, 6.1, 1.604], [10.747, 10.848, 5.652], [5.284, 6.975, 7.935], [7.211, 7.391, 9.745], [6.861, 9.239, 6.246], [3.096, 7.447, 3.642], [0.163, 1.869, 10.334], [1.069, 6.451, 2.135], [4.451, 6.412, 10.471], [4.067, 3.179, 8.072], [10.942, 4.447, 3.364], [5.497, 8.649, 0.453], [1.09, 10.207, 10.997], [10.993, 9.086, 2.151], [3.701, 5.554, 6.284], [0.421, 2.423, 5.271], [3.658, 2.394, 5.548], [10.242, 7.294, 7.933], [8.815, 4.545, 0.362], [5.862, 1.673, 10.42], [2.662, 9.985, 2.724], [8.191, 4.342, 3.229], [4.268, 7.882, 5.905], [2.418, 4.962, 4.14], [2.159, 0.27, 6.313], [4.646, 10.92, 6.494], [5.585, 1.365, 7.925], [9.079, 4.261, 5.934], [10.917, 0.385, 3.239], [3.4, 8.227, 9.135], [5.258, 9.184, 3.134], [6.348, 4.65, 10.0], [1.727, 2.29, 7.639], [8.701, 8.449, 0.826], [1.79, 8.249, 6.778], [7.303, 3.344, 7.938], [4.811, 0.072, 1.079], [0.834, 4.4, 0.572], [2.112, 5.901, 8.271], [9.626, 10.605, 10.499], [9.712, 8.656, 5.469], [6.609, 3.007, 5.244], [7.955, 0.117, 8.503], [9.08, 6.862, 3.651], [9.726, 1.867, 7.407], [10.536, 4.505, 9.327], [11.07, 6.03, 5.547], [4.152, 2.308, 2.55], [4.926, 4.515, 3.86], [2.81, 8.199, 1.02], [11.094, 7.649, 10.626], [5.77, 0.843, 4.043], [6.117, 3.403, 1.286], [7.654, 1.521, 2.262], [2.716, 1.457, 0.201], [7.757, 6.46, 6.803]], "Ta": [[9.496, 0.88, 9.246], [4.497, 1.928, 0.716], [5.512, 8.002, 9.774], [5.144, 5.075, 0.509], [10.326, 9.092, 0.323], [9.595, 5.268, 4.33], [3.242, 7.237, 7.58], [6.323, 7.456, 6.335], [4.245, 9.527, 1.656], [1.573, 0.562, 10.076], [4.97, 2.634, 4.264], [1.595, 8.205, 2.564], [7.691, 0.684, 3.964], [1.7, 4.529, 2.41], [8.145, 2.676, 6.35], [6.433, 10.777, 7.405], [10.429, 3.549, 10.889], [11.03, 7.732, 6.389], [4.108, 6.095, 4.532], [5.649, 3.045, 9.142], [0.42, 1.084, 6.663], [8.036, 3.353, 1.697], [3.605, 1.333, 7.355]], "Ti": [[10.42, 9.845, 4.128], [10.906, 2.135, 3.361]]}}, "run_times": ["melt and quench on the learned potential PET-MAD-S 1.6 (with VASP's single points, to correct its pressure), 6 runs (96 to 102 atoms): 5,693 to 10,340 s each on 4 vCPUs (AMD EPYC, Intel Xeon).", "r²SCAN+rVV10 relaxation in VASP, 6 runs (96 to 102 atoms): 1,183 to 7,700 s each on 16 vCPUs (AMD EPYC, Intel Xeon).", "r²SCAN response to a field in VASP, 4 runs (99 to 102 atoms): 2,013 to 5,810 s each on 16 vCPUs (AMD EPYC, Intel Xeon).", "r²SCAN+rVV10 force constants in VASP, 4 runs (99 to 102 atoms): 722 to 1,130 s each on 16 vCPUs (AMD EPYC, Intel Xeon).", "r²SCAN+rVV10 elastic constants in VASP, 6 runs (96 to 102 atoms): 1,374 to 4,269 s each on 16 vCPUs (AMD EPYC, Intel Xeon).", "HSE06 levels in VASP, 4 runs (99 to 102 atoms): 373 to 639 s each on 16 vCPUs (AMD EPYC).", "r²SCAN optical spectrum in VASP, 4 runs (99 to 102 atoms): 1,146 to 2,631 s each on 16 vCPUs (AMD EPYC, Intel Xeon).", "r²SCAN response to a field in VASP (again, by damped steps, as the Born charges had missed their sum rule) (102 atoms): 3,913 s on 16 vCPUs (Intel Xeon)."]}